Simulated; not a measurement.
{"formula": "Cs2GeI2Cl4", "space_group": "I4/mmm", "property": "orbital make-up of the electronic states", "method": {"name": "r²SCAN+rVV10, with Löwdin's projections of the states", "program": "our DFT code", "known_error": "In our tests on 61 crystals, our DFT code and VASP agreed within 0.05 eV on a centre and 1 point on a share nine times in ten, but another choice of orbitals often changes a share by 10 to 60% of itself, and typically moves a centre by 0.1 eV, or by 0.3 for an early metal's d and 0.7 for a metal's p."}, "notes": ["Our DFT code projects the states on free atoms' orbitals, made orthogonal by Löwdin's method, and our own script averages over energy, so counts and shares are approximate.", "A shell's centre is the mean energy of the middle 80% of its filled states, over all its element's atoms, and its marks are the means around their 10% and 90% points. Its count includes its share of the bonds, so a formally empty shell has one too.", "Energies are from the valence-band top, and states are counted down to −17 eV. A shell may have gaps between its marks, so its centre is a mean and needn't be a level. Weight in a distant band can pull a mark far out, and the centre too.", "The shares of the highest filled and the lowest empty state are means over any states that are degenerate with them. Those within 0.3 eV can differ, since a flatter band nearby can outweigh that state.", "The rest of the states lies in shells that aren't named, such as most elements' outer s, or in no orbital, as between the atoms. Most metals' empty p shells aren't projected on, so their neighbours' counts and shares take in part of that weight.", "The empty d shell of Cs isn't projected on, so the other atoms' shares take in part of that weight.", "These states are calculated without spin–orbit coupling, which would split Cs 5p and I 5p.", "The remaining notes are on the crystal's structure and ground state.", "With spin–orbit coupling a gap in r²SCAN+rVV10 is usually too narrow, so it needn't be nearer the real one than the gap without."], "caution": "The crystal's structure or ground state is in some doubt; see the notes after the results.", "structure": {"cell": {"a": 7.885, "c": 9.511}, "sites": [["Cs", "4d", 0, 0.5, 0.25], ["Ge", "2a", 0, 0, 0], ["I", "4e", 0, 0, 0.2853], ["Cl", "8h", 0.2094, 0.2094, 0]], "relaxed_in": "r²SCAN+rVV10", "starting_structure": "a calculated one, made by putting other elements into a structure from the Materials Project or the Crystallography Open Database and relaxing it with the learned potential PET-OMat"}, "values": {"filled_shells": {"Cs 5p": {"electrons_per_atom": 6.0, "centre_eV": -6.97, "lower_mark_eV": -7.1, "upper_mark_eV": -6.8}, "Ge 4s": {"electrons_per_atom": 1.2, "centre_eV": -9.27, "lower_mark_eV": -15.6, "upper_mark_eV": -7.2}, "Ge 4p": {"electrons_per_atom": 2.1, "centre_eV": null, "lower_mark_eV": null, "upper_mark_eV": -3.0}, "I 5p": {"electrons_per_atom": 5.3, "centre_eV": -0.97, "lower_mark_eV": -3.3, "upper_mark_eV": -0.3}, "Cl 3p": {"electrons_per_atom": 5.5, "centre_eV": -2.41, "lower_mark_eV": -4.7, "upper_mark_eV": -1.1}}, "shares_within_0.3_eV_of_the_valence_band_top_percent": {"I 5p": 74, "Cl 3p": 24, "the rest": 1}, "shares_within_0.3_eV_of_the_conduction_band_bottom_percent": {"Cl 3p": 41, "Ge 4s": 35, "I 5p": 16, "Ge 4p": 1, "the rest": 8}, "shares_of_the_highest_filled_state_percent": {"I 5p": 75, "Cl 3p": 24, "the rest": 1}, "shares_of_the_lowest_empty_state_percent": {"Cl 3p": 44, "Ge 4s": 36, "I 5p": 10, "the rest": 10}}, "ground_state": {"method": "r²SCAN+rVV10", "program": "our DFT code", "energy_above_hull_meV_per_atom": 29, "magnetic_order": "none"}, "notes_on_the_results": {"notes": ["Part of Ge 4p lies far down, among the s bands, which pull its lower mark down to −14.9 eV, and can pull its centre too, which comes out at −6.76 eV, so neither is given as a value.", "The highest energy at which Cs 5p holds most of the states is −6.80 eV, and the next band begins 2.20 eV above that.", "The remaining notes are on the crystal's structure and ground state.", "At its size, the gap in r²SCAN+rVV10 is typically 20 to 40% too narrow, by our tests, and can be under half the real one."]}, "run_times": {"this_property": ["Our DFT code, r²SCAN+rVV10 single point with density of states (9 atoms, 6×6×6 k-mesh, 10×10×10 k-mesh for the density of states): 38 s on 16 vCPUs (Intel Xeon)."]}}